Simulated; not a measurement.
{"film": "amorphous In–Zn oxide (In:Zn = 1:2)", "defect": "one added H", "method": "Plane-wave PAW DFT in VASP 6.6.1, with the potentials In_d, Ga_d_GW, Zn, O and H, at 450 eV, in a periodic amorphous cell of about 72 metal atoms, made self-consistent at the one k-point (¼, ¼, ¼). Each run begins with a rough one in PBEsol, which in a charged cell gives a BRMIX warning, as it starts from neutral atoms. Every run is a single point at a structure that r²SCAN relaxed in our DFT code, in a cell that a learned potential had quenched. A defect's structure is a minimum from a search about one site. It needn't be the lowest there, nor its charge the stable one. The cell has one defect for about 100 O, and a uniform background cancels any charge. Its O are matched to the perfect film's by the least movement, which also names any vacant site, and a distance from the defect is from the nearest of that site and its H. r²SCAN and LAK are meta-GGAs, and HSE06 is a screened hybrid. A shift is a core electron's binding energy, as XPS sees it, less its element's mean in the perfect cell. An initial-state shift has no hole, and is that of the depth of r²SCAN's 1s level, for the metals too. A shift with the hole comes from the cost in total energy of taking an electron from one atom's O 1s, In 3d, Ga 2p or Zn 2p shell and out of the cell, while the valence electrons relax, without spin, and the atoms and the other core electrons are held. That cost less the 1s level's depth is set against its mean over eight O, or two atoms of that metal, drawn at random from the perfect cell, and the difference is added to the initial-state shift. A defect's cell is aligned with the perfect one on the levels of the half of the atoms that lie furthest from the defect. The atoms described are any hydroxyl's O, the nearest metal to any H on metal and, where electrons are trapped, the nearby metal or pair of metals whose spheres gain most s electrons in r²SCAN. Beside an H, those must also match the metals that hold the electrons in our DFT code. If that leaves no O or no metal, the most changed one is added, which is that within 4 Å whose 1s level the defect moves most, up or down. In, Ga and Zn count as bonded to O within 2.65, 2.35 and 2.5 Å, and to H within 2.45, 2.2 and 2.25, and H to O within 1.3.", "film's_making": "The film is modelled by 7 cubic, periodic and stoichiometric cells of 156 atoms, with no surface and no hydrogen of their own. A learned potential cooled each from a melt, at 10 K/ps from 1,900 to 700 K, at no pressure. 1 more of this film's cells was dropped for beginning to crystallise. r²SCAN relaxed the cells to zero pressure, though a cube keeps a shear stress of about 1 GPa, and aged them: it put a vacancy (neutral, and +2) or a proton at each O, or a hydride beside each metal atom, relaxed, undid that and relaxed again, and kept any form that was over 0.04 eV lower with no O–O or metal–metal bond. A wider search can still find lower ones. A sputtered or ALD film isn't made so, and its structure may differ.", "known_errors": "An initial-state shift can have the wrong sign beside a defect: in our first 450 or so defects, r²SCAN's hole added 0.4 to 1.0 eV at a hydroxyl, and took 0.3 to 1.0 eV from a metal with trapped electrons, 0.2 ± 0.1 from a hydride's metal and 0.1 ± 0.2 from an O beside a vacancy. Beside a charged defect that was alone, with no free carriers, the shifts would be roughly 0.2 eV higher for each positive charge and lower for each negative one, which can be 100% of them, and that isn't added. The few drawn atoms leave the zero of the shifts with a hole unsure by about 0.04 eV, or 8% of a shift of 0.5 eV. In five defects' cells, a cutoff of 600 eV or four k-points moved r²SCAN's shifts by at most 0.01 eV, or 2% of their mean size. Between gases, such shifts were within about 5% of those of PySCF with all electrons, though each metal had only two or three gases. No larger cell was tried, and no second code has repeated a film.", "lab_check": "Against hydroxyls' measured O 1s shifts in eight crystalline hydroxides and oxyhydroxides, r²SCAN's were 14% (0.16 eV) off on average, mostly too small, which passes our bar of 25%. LAK's and HSE06's were 12% off. In amorphous InGaZnO₄, ZnGa₂O₄ and ZnAl₂O₄, seven separations of O 1s from a metal's line, less the same in that metal's own oxide, were 92% (0.23 eV) off in r²SCAN, which misses that bar, though the sources themselves scatter by 0.1 to 0.3 eV. The shifts of metal–metal bonds in GaSe and InSe had the right sign and were 33% too small, but are too few for a test. No shift at a vacancy or a hydride was checked.", "series": "XPS shifts: added H atoms in amorphous In–Zn oxide (In:Zn = 1:2)", "cell": {"name": "cell 4, site 141", "atoms_with_no_defect": "In24 Zn48 O84", "side_Å": 12.48, "film's_density_g/cm³": 6.17}, "charge": "−1", "hydrogen_is": "H on metal", "atoms_within_4_Å_of_the_defect_or_described_below,_by_their_numbers_in_this_cell,_xyz_in_Å": "H 156: 0.00 0.00 0.00; Zn 59: 1.79 0.29 -0.28; In 4: 0.00 -1.23 1.43; In 12: -2.10 0.85 -0.29; O 150: 0.97 1.22 -1.84; O 89: -1.98 -0.37 1.46; O 94: 2.01 -1.48 0.57; Zn 47: 0.42 -0.47 -2.73; O 147: -2.20 -0.66 -1.70; O 99: 0.35 -2.20 -1.88; O 141: 0.47 0.54 2.84; O 84: -1.41 2.52 0.73; O 144: 2.32 1.83 0.87; Zn 25: -0.66 2.01 2.36; Zn 24: -1.60 -2.43 -1.32; O 126: -1.30 -2.92 0.56; Zn 71: 1.82 -3.11 -0.56; Zn 43: 1.62 3.31 -0.29; O 151: -2.22 2.04 -2.18; Zn 54: 2.27 1.37 2.76; O 79: 3.64 0.32 -1.22; Zn 60: -2.98 -2.19 1.23; In 9: -0.28 2.49 -3.05; O 76: 0.11 -2.18 3.29", "about_this_form": ["This form came from a search for H on metal, which usually isn't the lowest at this charge: in r²SCAN a hydroxyl beside a metal–metal bond is often lower.", "The film doesn't go back once this defect is undone, so its changes include a lasting rearrangement."], "atoms": [{"line": "O 1s of atom 94", "is": "the most changed O within 4 Å", "neighbours_(and_how_many_O_each_metal_has)": "Zn at 1.97 Å (4 O), Zn at 1.98 Å (4 O), Zn at 1.99 Å (5 O), In at 2.20 Å (5 O)", "from_the_defect_Å": 2.56, "in_the_perfect_film": "Zn at 1.94 Å (4 O), Zn at 2.05 Å (4 O), Zn at 2.07 Å (5 O), In at 2.10 Å (5 O)", "moved_from_there_Å": 0.23, "initial-state_shift_in_r²SCAN_eV": 0.05, "of_which_the_change_from_the_perfect_film_eV": -0.41, "shift_with_the_hole_eV": {"r²SCAN": 0.03, "LAK": 0.0, "HSE06": -0.02}}, {"line": "Zn 2p of atom 59", "is": "the nearest metal to an H on metal", "neighbours": "O at 1.98, 1.99, 1.99 and 2.08 Å; H at 1.83 Å; nearest metal Zn at 2.91 Å", "from_the_defect_Å": 1.83, "in_the_perfect_film": "O at 1.94, 1.94, 1.98 and 2.02 Å; nearest metal Zn at 2.97 Å", "moved_from_there_Å": 0.11, "initial-state_shift_in_r²SCAN_eV": 0.03, "of_which_the_change_from_the_perfect_film_eV": -0.04, "shift_with_the_hole_eV": {"r²SCAN": -0.1, "LAK": -0.13, "HSE06": -0.13}}], "other_atoms_within_4_Å": {"columns": "the atom (and its neighbours), its distance from the defect in Å, its initial-state shift in r²SCAN, and the change in that from the perfect film, in eV", "rows": ["In 4 (5 O and 1 H, was 5 O) 1.89 0.06 -0.10", "In 12 (5 O and 1 H, was 6 O) 2.28 -0.16 0.19", "O 150 (In2Zn2) 2.41 -0.28 -0.29", "O 89 (In3Zn) 2.49 -0.43 -0.02", "Zn 47 (4 O, was 5 O) 2.81 0.15 0.17", "O 147 (In2Zn, was In2Zn2) 2.85 -0.43 0.02", "O 99 (InZn3) 2.91 0.35 0.09", "O 141 (InZn3) 2.93 0.07 0.24", "O 84 (InZn2) 2.98 -0.20 0.16", "O 144 (InZn3) 3.08 0.06 -0.04", "Zn 25 (4 O, was 5 O) 3.17 0.01 0.17", "Zn 24 (4 O) 3.19 -0.16 0.02", "O 126 (InZn3) 3.24 0.11 -0.09", "Zn 71 (5 O) 3.65 -0.20 0.12", "Zn 43 (4 O) 3.69 0.02 -0.08", "O 151 (In4) 3.72 0.05 -0.04", "Zn 54 (4 O) 3.83 -0.09 0.09", "O 79 (In2Zn2) 3.85 -0.12 -0.24", "Zn 60 (4 O) 3.89 0.00 -0.03", "In 9 (6 O) 3.95 0.07 -0.16", "O 76 (In2Zn2) 3.95 0.26 -0.01"]}, "initial-state_shifts_in_r²SCAN_of_the_cell's_84_O": {"mean_change_from_the_perfect_film_of_the_12_within_4_Å_eV": -0.05, "greatest_eV": {"here": 0.52, "at_the_same_sites_in_the_perfect_film": 0.56}, "number_over_+0.8_eV": {"here": 0, "at_the_same_sites_in_the_perfect_film": 0}}, "rough_addition_to_the_shifts_beside_the_defect_if_it_were_alone,_with_no_background_or_free_carriers,_as_a_point_charge_in_the_film's_calculated_static_permittivity_eV": -0.19, "mean_seconds_for_one_hole_on_16_vCPUs,_with_the_last_two_starting_from_r²SCAN's_orbitals": {"the start in PBEsol": 164, "r²SCAN": 408, "LAK": 446, "HSE06": 1480}, "run_times": ["r²SCAN ground state, with core levels and field gradients, in VASP, 2 runs (156 to 157 atoms): 315 to 675 s each on 16 vCPUs (AMD EPYC).", "single points with a core hole in r²SCAN, then LAK, then HSE06, in VASP, 2 runs (157 atoms): 1,982 to 3,013 s each on 16 vCPUs (AMD EPYC).", "LAK ground state, with core levels and field gradients, in VASP (157 atoms): 610 s on 16 vCPUs (AMD EPYC).", "HSE06 ground state, with core levels and field gradients, in VASP (157 atoms): 1,924 s on 16 vCPUs (Intel Xeon)."]}